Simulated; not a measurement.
{"formula": "Ge", "space_group": "Fd-3m", "property": "the optical frequencies, with the atoms that move in each", "method": {"name": "lattice dynamics at Γ, starting from the crystal as relaxed in revPBE", "program": "our DFT code", "run_in": "revPBE", "as_run": ["Our DFT code calculated the vibrations at Γ by perturbation theory in revPBE, for the relaxed crystal."], "in_general": "The harmonic frequencies at the zone centre of the primitive cell are calculated in the ground state's own method and magnetic order, for a metal or an insulator. They leave out the longitudinal shift, anharmonicity and the rest of the zone, so they can't show that a crystal is stable. Against 15 or more crystals' measurements, r²SCAN's and HSE06's highest frequency was typically 2 or 3% off, more if soft. Our DFT code gives the force constants, or VASP the forces on displaced atoms, from which our own scripts take them. The scripts impose the crystal's symmetry and the acoustic sum rule, and find the modes."}, "notes": ["Our DFT code calculated the vibrations at Γ by perturbation theory in revPBE, for the relaxed crystal."], "structure": {"origin_choice": 2, "cell": {"a": 5.801}, "sites": [["Ge", "8a", 0.125, 0.125, 0.125]], "relaxed_in": "revPBE", "starting_structure": "a measured one from the Crystallography Open Database"}, "values": {"lowest_optical_vibration_at_Γ_in_cm⁻¹": 268, "highest_vibration_at_Γ_without_the_longitudinal_shift_in_cm⁻¹": 268}, "notes_on_the_results": {"notes": ["Optical vibrations at Γ in cm⁻¹: 268 (×3).", "The root mean square of all the frequencies at Γ, with the three acoustic ones as zero, is 190 cm⁻¹."]}, "run_times": {"this_calculation": ["Our DFT code, revPBE DFPT Γ-point phonons with their ground state (2 atoms, 16×16×16 k-mesh): 14 s on 4 vCPUs (AMD EPYC)."]}}